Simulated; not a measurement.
{"formula": "La2S3", "space_group": "Pnma", "property": "point defect", "of": {"defect": "F on S's site", "site": ["S", "4c", 0.0103, 0.25, 0.3903]}, "method": {"name": "HSE06 supercell at one k-point, with the atoms held where r²SCAN+rVV10 left them after a search in PBEsol, and corrected for its size", "program": "VASP 6.6.1, with our DFT code for the band gap and the permittivities, and pydefect 0.10.1 for the correction"}, "notes": ["Charges from +1 to −1 were calculated, in a supercell of 80 atoms whose images lie 11.2 Å apart. There, at one mean-value k-point, away from Γ, VASP relaxed 13 defect structures with PBEsol, and then, with r²SCAN+rVV10, the best at each charge that the defect held. A relaxation stops, often at its first step in the second functional, once it is predicted to gain under 4 meV more in the first or 8 meV in the second, and that gain is counted. One that runs out of steps may have up to 50 meV left. The size correction (after Kumagai and Oba) uses a static permittivity of 18 to 20 by axis. Of three sites it is on the one that is lowest at a charge of +1, by 0.13 and 0.29 eV in PBEsol. Its other charges were started only there, and on another site its levels may differ.", "Only the nearest neighbours are listed, so longer bonds may be left out.", "A shallow level's depth isn't the hybrid's own, since the model takes its mass and permittivity from the study in r²SCAN.", "The remaining notes are on the crystal's structure and ground state.", "The gap in r²SCAN+rVV10 is typically 20 to 30% too narrow, by our tests."], "caution": "Some of these results are doubtful; see the notes after them.", "values": {"host_band_gap_eV": 1.73, "stable_charges": [1, 0], "transition_levels": [{"charges": "+1/0", "above_valence_band_eV": 1.71, "below_conduction_band_eV": 0.02, "kind": "shallow donor"}]}, "structure": {"cell": {"a": 7.587, "b": 4.15, "c": 15.844}, "sites": [["La", "4c", 0.145, 0.25, 0.2045], ["La", "4c", 0.2645, 0.25, 0.9558], ["S", "4c", 0.0103, 0.25, 0.3903], ["S", "4c", 0.1462, 0.25, 0.7802], ["S", "4c", 0.3714, 0.25, 0.567]], "relaxed_in": "r²SCAN+rVV10", "starting_structure": "a measured one from the Crystallography Open Database"}, "ground_state": {"method": "r²SCAN+rVV10", "program": "our DFT code", "energy_above_hull_meV_per_atom": 0, "magnetic_order": "none"}, "notes_on_the_results": {"notes": ["VASP then ran HSE06 on two of the defect's structures and on the perfect cell, with the atoms held. Those are the states that were stable in r²SCAN or might become so, and the hybrid hasn't tested any other charge. The valence-band top is the perfect cell's highest level, moved by r²SCAN's step from its k-point to the true top, and the gap of 1.7 eV is HSE06's by our DFT code.", "As the Fermi level rises through the gap, the defect's charge goes from +1 to 0. (+1/0) is shallow: no deeper state of its electron was found, and a hydrogen-like model with a calculated band mass of 0.49 free-electron masses binds it by roughly 0.019 eV. No negative state was found to be stable in the gap.", "Counting from the valence-band top, the study from r²SCAN+rVV10's energies, in the same gap, has (+1/0) shallow, about 0.019 eV from the conduction-band bottom by a hydrogen-like model.", "At a charge of +1, it has 3 La at 2.43 to 2.92 Å, where S had 5 La at 2.88 to 3.15 Å (of which 2 La are now 3.84 to 3.97 Å away), and lies 0.7 Å off the site.", "In HSE06 some of the charge is in a band at a charge of 0, so that state is left out.", "Much of the conduction-band bottom lies on La, whose 4f levels r²SCAN+rVV10 misplaces, so the defect's levels are less sure than usual. At a charge of −1 the extra electrons spread widely from each of the search's usual starting structures that settled in PBEsol, whose conduction band lies too low. So four distorted starting structures were relaxed again at a k-point where that band lies 0.50 eV higher. None gave a settled structure with those electrons localised in the gap. A DX centre isn't ruled out.", "These further numbers aren't settled. A state at a charge of 0 isn't counted, since some of the charge is in a band. If it is counted, then by HSE06's own states, at +1 and 0, (+1/0) lies 0.29 eV inside the conduction band. The energy of so spread an electron depends on the cell. At its one k-point, the perfect crystal's lowest empty level lies 0.45 eV above the conduction-band bottom, and the electron gains up to 0.07 eV by exchange with itself.", "The remaining notes are on the crystal's structure and ground state.", "Learned potentials relaxed some other structures of this formula and put them higher, and DFT didn't calculate them, so one may still be lower."], "on_the_method": {"known_error": "Twenty donors' levels were 0.13 eV from measured ones on average, but the eight deeper than 0.1 eV were 0.3 off and the worst 1.2."}}, "run_times": {"this_property": ["Our DFT code, r²SCAN single point, 2 runs (20 atoms): 29 s (24 k-points) and 52 s (80 k-points) on 4 vCPUs (AMD EPYC).", "Our DFT code, r²SCAN single point with band energies (20 atoms, 24 k-points, bands at 44 k-points): 15 s on 16 vCPUs (AMD EPYC).", "Our DFT code, r²SCAN single point with band energies (20 atoms, 24 k-points, bands at 4 k-points): 21 s on 4 vCPUs (AMD EPYC).", "Our DFT code, HSE06 single point with band energies (20 atoms, 30 k-points, bands at 1 k-point): 2.1 min on 32 vCPUs (AMD EPYC).", "Our DFT code, r²SCAN single point with band energies (20 atoms, 40 k-points, bands at 4 k-points): 22 s on 4 vCPUs (AMD EPYC).", "Our DFT code, r²SCAN DFPT Γ-point phonons, permittivity and Born charges with their ground state (20 atoms, 40 k-points, further k-points of its own for the field's response): 1.7 min on 16 vCPUs (AMD EPYC).", "pydefect, finite-size charge corrections, 12 runs: 1 to 4 s each on 4 vCPUs, summing to 28 s.", "Its runs, timed or not, include those on the perfect crystal, and the semilocal search for the defect's structures."]}}